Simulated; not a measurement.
{"step": "CH4* → CH3* + H*", "covered_by": "Si*, 24 in the cell, or 15.6 a nm²", "face": "NbSi₂(10-12)", "about": "Part of a network of reactions for the thermal atomic layer deposition of NbSi2 on itself. The slab was cut from the crystal at rev-vdW-DF2's lattice (a = 4.810, c = 6.607 Å), and is 7.6 Å thick, with its lowest 52% of atoms held and Si outermost. In rev-vdW-DF2 it had the lowest surface energy, by only 1 to 3%, of 24 endings of 6 low-index faces that aren't polar, each in its smallest cell, at chemical potentials midway between those of the film's equilibria with its two neighbouring solids. In rev-vdW-DF2's tests of this slab with Cl, CO and an adatom, a finer k-mesh than the energies' moved an energy of adsorption by up to 0.006 eV (0.5%), a wider cell (where the site was the same) by 0.01 eV (1.0%), and more held layers by 0.03 eV (2.5%), where the percentages are of those energies' mean size.", "method": "Plane-wave PAW DFT in our DFT code. rev-vdW-DF2 made the structures and vibrations, from starts that learned potentials proposed, and r²SCAN+rVV10, optB88-vdW and RPBE are single points on those structures. optB88-vdW is close kin to rev-vdW-DF2, so their agreement shows little. RPBE has no dispersion, so it binds large fragments too weakly, to the slab and to each other. A star marks what is adsorbed. Energies are electronic, with no zero-point energy unless they say so. PET-MAD ran with D3 dispersion. The slab is Nb27Si60, with its lowest 45 atoms held, in a cell of 1.53 nm² by 27.5 Å, with a dipole correction. Its k-mesh is 2×2 shifted for structures and 3×3 shifted for energies, which are extrapolated from a Gaussian smearing of 0.2 eV. Each energy had a search for lower electronic states. rev-vdW-DF2's also tested for a magnet, and the other methods have spin only where it found one. In a bond or a structure the slab's atoms are marked (s) and the layer's (l), and z is from the slab's highest atom under the layer alone. Atoms count as bonded within 1.22 times the sum of their covalent radii plus 0.1 Å, and hollows of different stacking aren't told apart. Wavenumbers are with the slab held still, so by the reduced mass the stretch of a bond to one of its atoms is too low, by up to about half where that atom is much the lighter. The layer is held still too, so the stretch of a heavy atom's bond to one of its light atoms can be several times too low. The layer serves as the surface. Its atoms stay near their places in the lowest arrangement found in which all touch the slab, and none of the slab's moves by over about 1.8 Å. Each energy is taken against that layer alone. Whatever the equation names is added to the whole layer. Whether such a layer would form, or last at a process's temperature, isn't tested here. Each reactant and product is at its lowest found, in a cell of its own with the whole layer.", "the_layer_alone_in_rev-vdW-DF2": {"copies_by_their_bonds": {"Si to 1 Nb and 1 Si": 9, "Si to 1 Si": 5, "Si to 1 Nb and 3 Si": 3, "Si to 2 Nb and 1 Si": 2, "Si to 2 Nb and 2 Si": 2, "Si to 2 Nb and 4 Si": 1, "Si to 1 Nb and 2 Si": 1, "Si to 2 Si": 1}, "contacts_of_bonding_length_between_copies": {"Si–Si": 39}, "it_rebuilds_the_face": "It moves atoms of the slab by up to about 0.9 Å."}, "search": "The learned potential PET-MAD began 18 scans and 40 guesses with the bonds half made, and refined the lowest. DFT tried 2 of its lowest paths, and a lower one may exist. Moves between sites are taken to be faster than the step.", "known_errors": ["Against 15 barriers of small molecules on Ru, Rh, Ir and NiAl, derived from measurements (three are those of functionals that match molecular beams, one of them RPBE), the mean absolute error was 0.41 eV (46% of the mean size) in rev-vdW-DF2, 0.50 (55%) in r²SCAN+rVV10, 0.35 (39%) in optB88-vdW and 0.16 (18%) in RPBE. On average rev-vdW-DF2 put the 7 from the gas 0.56 eV (77%) too low, the 5 splittings on the surface 0.29 eV (31%) too low and the 3 recombinations 0.28 eV (22%) too high. In rev-vdW-DF2, 29 differences between them of over 0.2 eV (0.87 on average) were 58% off, and 86% had the right sign. So rev-vdW-DF2 missed our pass mark (0.2 eV and 25%, with differences under 50% off and 85% right in sign). RPBE met it. Trends between faces are barely tested. No measured case had a halogen, a precursor or a large ligand, or was on Mo or a silicide.", "That check is of clean faces. Among spectators only two values were checked, water's binding among O on Ru and CO's barrier to burning among O on Rh (with 0.44 of a layer, against the measured 0.5), and the mean absolute error was 0.18 eV (20% of the mean size) in rev-vdW-DF2, 0.33 (37%) in r²SCAN+rVV10, 0.18 (21%) in optB88-vdW and 0.27 (30%) in RPBE. These are too few for a pass.", "A lower arrangement may exist. A fragment that is no step's reactant has seldom had such a start.", "Of 161 random states and tops on covered faces, a search twice as long from another seed found one lower by over 0.1 eV for 29 (18%), by 1.12 eV at most, and only a higher one for 25. It found one for 1 of the 2 that had none.", "In 14 random cases with no spin in the narrower cells, VASP's r²SCAN+rVV10 gave the saddles' heights over their two ends within 0.008 eV of this program's on average (1.0% of their mean size), and 0.04 eV at worst."], "outcome": "The top is a saddle that was converged on DFT's forces, with a negative curvature along its mode. DFT relaxations from its two sides gave the structures before and after it. Those could stop at 0.05 eV/Å, so either may be a shelf and no true minimum.", "top_above_the_reactants_eV": {"covered": {"rev-vdW-DF2": 1.94, "r²SCAN+rVV10": 1.94, "optB88-vdW": 2.03, "RPBE": 1.99, "range": "0.09 eV, 5% of their mean size (0.09 eV without RPBE)"}, "clean": {"rev-vdW-DF2": 1.11, "r²SCAN+rVV10": 0.99, "optB88-vdW": 1.18, "RPBE": 1.38}}, "top_above_the_free_molecule_eV": {"covered": {"rev-vdW-DF2": 1.72, "r²SCAN+rVV10": 1.73, "optB88-vdW": 1.76, "RPBE": 2.1, "range": "0.38 eV, 21% of their mean size (0.04 eV without RPBE)", "signs": "agree"}, "clean": {"rev-vdW-DF2": 0.97, "r²SCAN+rVV10": 0.85, "optB88-vdW": 1.0, "RPBE": 1.44}}, "rise_of_the_top_from_the_clean_face_eV": {"rev-vdW-DF2": 0.75, "r²SCAN+rVV10": 0.89, "optB88-vdW": 0.76, "RPBE": 0.67, "range": "0.22 eV, 29% of their mean size (0.14 eV without RPBE)", "signs": "agree"}, "rates": {"about": "By transition-state theory, at kT/h over the highest in free energy of the top and the two sides, with no tunnelling, diffusion or count of equivalent paths. Where two fragments meet, a constant is per site, and is to be multiplied by both coverages. The adsorbate's atoms vibrate harmonically on a rigid slab, with imaginary modes and those under 50 cm⁻¹ raised to that, which understates the entropy of what is loosely bound. They leave out the layer's own vibrations and the entropy of its arrangements. The products apart have no energy here, so no rise to them is counted.", "°C": [200, 300, 400], "forward": {"rev-vdW-DF2_zero_point_change_to_the_top_eV": -0.15, "rev-vdW-DF2_prefactor_over_the_top_at_300_°C_per_s": "2.1e+10", "log10_rate_constant_per_s": {"rev-vdW-DF2": [-8.8, -5.5, -3.1], "r²SCAN+rVV10": [-8.8, -5.5, -3.2], "optB88-vdW": [-9.7, -6.2, -3.8], "RPBE": [-9.3, -5.9, -3.5], "range": [0.9, 0.7, 0.7], "range_without_RPBE": [0.9, 0.7, 0.7]}}, "from_the_gas": {"about": "Of an ideal gas that is trapped at every collision, and then either leaves or takes this step, on 15 sites a nm².", "collisions_per_site_and_s_at_10_Pa": [20000.0, 18000.0, 17000.0], "log10_chance_per_collision": {"rev-vdW-DF2": [-19.3, -16.2, -14.0], "r²SCAN+rVV10": [-19.4, -16.3, -14.1], "optB88-vdW": [-19.7, -16.5, -14.3], "RPBE": [-23.4, -19.6, -16.9], "range": [4.1, 3.4, 2.9], "range_without_RPBE": [0.4, 0.3, 0.3]}}}, "in_rev-vdW-DF2": {"apart": {"CH4*": "no bond to the slab", "CH3*": "C to 1 Si"}, "along_the_path": {"before": {"eV_against_the_top_on_the_structures_mesh": -1.88, "parting_C1–H5_Å": 1.1, "bonded": "no bond to the slab"}, "top": {"eV_against_the_top_on_the_structures_mesh": 0.0, "parting_C1–H5_Å": 1.44, "bonded": "C to 1 Si; H to 1 Si"}, "after": {"eV_against_the_top_on_the_structures_mesh": -1.36, "parting_C1–H5_Å": 2.7, "bonded": "C to 1 Si; H to 1 Si"}}, "at_the_top": {"bonds_to_the_slab_Å": {"C1–Si(l)": [2.22], "H5–Si(l)": [1.77]}, "own_bonds_Å": {"C1–H2": 1.11, "C1–H3": 1.1, "C1–H4": 1.1}, "bader_charge_e": -0.31, "bader_charges_e": {"C1": -0.43, "H2": 0.04, "H3": 0.04, "H4": 0.04, "H5": -0.0}, "work_function_eV": {"the_layer_alone": 4.73, "with_it": 4.5}, "wavenumbers_cm-1": "1266i 87 169 221 336 491 682 969 1087 1289 1377 1414 2843 2950 3025", "structure_Å": "C1 0.00 0.00 4.10; H2 0.43 1.02 4.21; H3 -1.01 0.06 4.54; H4 0.65 -0.67 4.68; H5 -0.41 -1.08 3.23; Si(l) 0.56 0.34 1.98; Si(l) -1.06 -2.27 2.10"}}, "notes": ["In RPBE the reactant lies above the free molecule at this structure, so barriers and rates from that state mean little there."], "doubts": ["Some of these results are doubtful; see the notes after them."], "notes_on_the_results": {"doubts": ["In rev-vdW-DF2 2 of 5 starts of CH4* didn't stay as they were. The lowest of those moved an atom of the surface by 1.8 Å, 0.63 eV below the given state, which may be short-lived.", "CH3* moves distant atoms of the slab or the layer by up to 0.7 Å, so its energy may include a change of the face itself.", "In rev-vdW-DF2 1 of 3 starts of CH3* didn't stay as they were. The lowest of those moved an atom of the surface by 1.8 Å, 0.01 eV above the given state.", "The layer itself may not last. In rev-vdW-DF2 a structure of it in which a copy rose out of contact with the slab lay 0.68 eV lower, and was set aside.", "The clean face's top moves an atom of the slab by 0.8 Å, so it doesn't simply lie on the face as that was cut."]}, "run_times": ["a search for a fragment's layers with the learned potential PET-MAD (120 atoms): 4,608 s on 16 vCPUs (AMD EPYC).", "anneals by molecular dynamics, and relaxations with a learned potential, and not DFT (111 atoms): 106 s on one shared H100.", "relaxations with a learned potential, and not DFT (111 atoms): 2 s on one shared H100.", "rev-vdW-DF2 relaxation of a slab in our DFT code, 8 runs (111 atoms): 88 to 147 s each on 16 vCPUs (AMD EPYC, Intel Xeon).", "rev-vdW-DF2 single point on a slab in our DFT code, with a search for lower electronic states, 4 runs (111 to 116 atoms): 32 to 546 s each on 16 vCPUs (AMD EPYC, Intel Xeon).", "a search for a fragment's poses with the learned potential PET-MAD (116 atoms): 247 s on 16 vCPUs (Intel Xeon).", "a search for a step's saddles with the learned potential PET-MAD (116 atoms): 2,273 s on 16 vCPUs (AMD EPYC).", "rev-vdW-DF2 search for a saddle and its ends in our DFT code, with the learned potential PET-MAD choosing the steps (116 atoms): 730 s on 16 vCPUs (AMD EPYC).", "r²SCAN+rVV10 single point on a slab in our DFT code, with a search for lower electronic states, 2 runs (111 to 116 atoms): 249 to 578 s each on 16 vCPUs (AMD EPYC, Intel Xeon).", "optB88-vdW single point on a slab in our DFT code, with a search for lower electronic states, 2 runs (111 to 116 atoms): 68 to 296 s each on 16 vCPUs (AMD EPYC, Intel Xeon).", "RPBE single point on a slab in our DFT code, with a search for lower electronic states, 2 runs (111 to 116 atoms): 99 to 143 s each on 16 vCPUs (Intel Xeon).", "rev-vdW-DF2 force constants of an adsorbate by finite differences in our DFT code (116 atoms): 453 s on 16 vCPUs (AMD EPYC)."]}